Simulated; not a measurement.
{"formula": "Ag2PO3F", "space_group": "C2/c", "property": "Seebeck coefficient against doping and temperature", "of": {"carriers": "electrons"}, "method": {"name": "Boltzmann equation at a constant relaxation time, on r²SCAN's bands with spin–orbit coupling", "program": "The DFT code and BoltzTraP2 26.3.1", "known_error": "In our only tests with gaps over 1 eV in r²SCAN, on three oxides and TiCoSb, whose gaps reach 2.2 eV, it fell short of all 14 measured coefficients, typically by a third. Our checks add no k-points between the lines that a note describes, so a value can occasionally be off by several times what they show, above all where many bands cross near an edge, as in a supercell."}, "notes": ["Each mass is that of one parabolic band with as many electrons and the same conductivity or Seebeck coefficient.", "The values without an axis are for grains of all orientations side by side. In so low a symmetry the axes are the conductivity's principal ones, which are found anew at each doping and temperature.", "While one sign of carrier conducts, the coefficient depends on how the relaxation time changes with energy, and not on its length. The second set of values has scattering in proportion to the density of states, which in doped crystals missed measurements by more, nearly always falling short, and sometimes had the wrong sign.", "The highest power factor is sought among the dopings of 10¹⁷ to 10²¹ per cm³ that give the coefficient the carriers' own sign, and leave the Fermi level within 0.5 eV of the gap.", "Doping only moves the Fermi level in the static crystal's bands, which is crude at 10²¹ per cm³. Phonon drag and polarons are left out, and whether the crystal can be so doped or so heated isn't calculated.", "The remaining notes are on the crystal's structure and ground state.", "r²SCAN puts Cu's and Ag's filled d levels too high, so such a compound's gap is typically 0.8 to 1.5 eV too narrow, and can close."], "caution": "Some of these results are doubtful; see the notes after them.", "values": {"net_doping_per_cm3": [1e+18, 1e+19, 1e+20, 1e+21], "seebeck_coefficient_microvolt_per_K": {"300 K": [-399, -209, -66, null], "600 K": [-489, -294, -120, null], "900 K": [-541, -345, -161, null]}, "seebeck_coefficient_with_scattering_by_density_of_states_microvolt_per_K": {"300 K": [-354, -168, -42, null], "600 K": [-442, -248, -84, null], "900 K": [-492, -296, -118, null]}, "seebeck_coefficient_by_axis_microvolt_per_K": {"best conducting": {"300 K": [-399, -209, -67, null], "600 K": [-490, -294, -122, null], "900 K": [-543, -347, -164, null]}, "second": {"300 K": [-399, -209, -66, null], "600 K": [-490, -294, -121, null], "900 K": [-543, -346, -163, null]}, "third": {"300 K": [-399, -209, -66, null], "600 K": [-488, -292, -117, null], "900 K": [-537, -341, -155, null]}}, "conductivity_over_relaxation_time_1e18_per_ohm_m_s": {"300 K": [0.058, 0.57, 5.5, null], "600 K": [0.056, 0.56, 5.4, null], "900 K": [0.054, 0.54, 5.2, null]}, "conductivity_over_relaxation_time_by_axis_1e18_per_ohm_m_s": {"best conducting": {"300 K": [0.065, 0.65, 6.2, null], "600 K": [0.063, 0.63, 6.1, null], "900 K": [0.062, 0.61, 6.0, null]}, "second": {"300 K": [0.054, 0.54, 5.2, null], "600 K": [0.053, 0.52, 5.1, null], "900 K": [0.051, 0.51, 5.0, null]}, "third": {"300 K": [0.054, 0.54, 5.1, null], "600 K": [0.052, 0.52, 5.0, null], "900 K": [0.05, 0.5, 4.7, null]}}, "undoped_seebeck_coefficient_microvolt_per_K": {"900 K": -728}, "undoped_seebeck_coefficient_with_scattering_by_density_of_states_microvolt_per_K": {"900 K": -726}, "undoped_seebeck_coefficient_by_axis_microvolt_per_K": {"best conducting": {"900 K": -700}, "second": {"900 K": -738}, "third": {"900 K": -751}}, "undoped_conductivity_over_relaxation_time_1e18_per_ohm_m_s": {"900 K": 0.0037}, "undoped_conductivity_over_relaxation_time_by_axis_1e18_per_ohm_m_s": {"best conducting": {"900 K": 0.0042}, "second": {"900 K": 0.0034}, "third": {"900 K": 0.0033}}, "undoped_carriers_of_each_sign_per_cm3": {"900 K": 6.6e+16}, "fermi_level_above_the_conduction_band_bottom_eV": {"300 K": [-0.05, 0.01, 0.16, null], "600 K": [-0.16, -0.04, 0.14, null], "900 K": [-0.3, -0.11, 0.12, null]}, "conductivity_mass_in_electron_masses": {"300 K": [0.49, 0.49, 0.51, null], "600 K": [0.5, 0.5, 0.52, null], "900 K": [0.52, 0.52, 0.54, null]}, "seebeck_mass_in_electron_masses": {"300 K": [0.48, 0.48, 0.49, null], "600 K": [0.48, 0.48, 0.49, null], "900 K": [0.48, 0.48, 0.49, null]}, "highest_power_factor_over_relaxation_time_1e10_W_per_m_K2_s": {"300 K": 2.9, "600 K": 7.8, "900 K": 14}, "doping_at_that_power_factor_per_cm3": {"300 K": 3e+19, "600 K": 8e+19, "900 K": 1e+20}, "seebeck_coefficient_at_that_power_factor_microvolt_per_K": {"300 K": -129, "600 K": -137, "900 K": -142}, "gap_of_these_bands_eV": 1.36}, "structure": {"cell": {"a": 9.35, "b": 5.446, "c": 14.825, "beta": 84.83}, "sites": [["Ag", "4a", 0, 0, 0], ["Ag", "4e", 0, 0.0336, 0.25], ["Ag", "8f", 0.1255, 0.4466, 0.6768], ["P", "8f", 0.1947, 0.4506, 0.883], ["O", "8f", 0.0802, 0.2547, 0.8751], ["O", "8f", 0.1539, 0.1491, 0.1146], ["O", "8f", 0.1839, 0.3364, 0.3176], ["F", "8f", 0.1571, 0.4339, 0.4805]], "relaxed_in": "r²SCAN", "starting_structure": "a measured one from the Crystallography Open Database"}, "ground_state": {"method": "r²SCAN", "program": "dft", "energy_above_hull_meV_per_atom": 4, "magnetic_order": "none"}, "notes_on_the_results": {"notes": ["The bands have a gap of 1.36 eV, against a gap of 1.39 eV without spin–orbit coupling.", "The sums count the calculated bands' states within 1.2 eV of the band edges, with BoltzTraP2's limit on the Fermi function's argument (fd._FD_XMAX) set to 60. For the second set, our script finds the mean squared velocity at each energy in bins of 0.005 meV, on up to eight randomly shifted k-meshes.", "BoltzTraP2 interpolated the bands from 623 k-points that symmetry leaves distinct, and misses further points near the edges by about 1 meV. The crystal's lattice planes lie up to 14.8 Å apart, so each k-point near a band edge was put on a line of 16 across the zone, at right angles to those planes. As a check, the sums were repeated with lines of half as many, and with a Fourier series that is smoother from one line to the next, each time with other random shifts. That changes the given tables of Seebeck coefficients and conductivities by 2% or less, with a coefficient's size taken as at least 86 μV/K and at most 500.", "The undoped values hang on the gap, and the coefficient above all on the assumption that electrons and holes have the same relaxation time. At 900 K they hold only for a perfect crystal, since a real one's defects can outnumber so few carriers. At 300 and 600 K so few carriers cross the gap that they aren't given.", "A null Seebeck coefficient at one doping is where the Fermi level would lie over 0.5 eV beyond the gap, which wasn't calculated."]}, "run_times": {"this_property": ["r²SCAN+SOC single point with band energies, 3 runs (28 atoms, 24 k-points): from 39 s (bands at 52 k-points) to 87 s (bands at 103 k-points) on 16 vCPUs, summing to 2.8 min.", "r²SCAN+SOC single point with band energies, 4 runs (28 atoms, 24 k-points): from 99 s to 6.1 min (both of those: bands at 118 k-points) on 16 vCPUs (Intel Xeon), summing to 13 min.", "BoltzTraP2, band interpolation and Boltzmann transport, 3 runs (28 atoms, 18 bands): from 17 s (315 irreducible k-points) to 40 s (623 irreducible k-points) on 4 vCPUs (AMD EPYC), summing to 93 s.", "Together these used 4.3 vCPU-hours."]}}